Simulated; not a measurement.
{"formula": "CsSiF5", "space_group": "Imm2", "property": "spin–orbit splittings at the band edges", "method": {"name": "r²SCAN with spin–orbit coupling", "program": "dft", "known_error": "In our tests on 11 semiconductors with no atom heavier than tellurium, r²SCAN's split-off energies were typically 5% under the measured ones (in Carrier and Wei, arXiv:cond-mat/0403409), while its gaps are usually too narrow, and its spin splittings have had only one test against measurement (Sakano et al., arXiv:1205.3005)."}, "notes": ["The bands, and so the gap, were made self-consistent with spin–orbit coupling, with no atom moved.", "The remaining notes are on the crystal's structure and ground state.", "The gap of a halide in r²SCAN is typically 25 to 35% too narrow, by our tests."], "values": {"r²SCAN_gap_without_the_coupling_eV": 7.55, "r²SCAN_gap_with_the_coupling_eV": 7.55, "valence_top_at": "Γ", "conduction_bottom_at": "Γ", "valence_spin_splitting_meV": 0, "valence_spin_splitting_coefficient_α_eV_Å": "under 0.05", "conduction_spin_splitting_meV": 0, "conduction_spin_splitting_coefficient_α_eV_Å": "under 0.05"}, "structure": {"cell": {"a": 6.582, "b": 9.123, "c": 5.145}, "sites": [["Cs", "2a", 0, 0, 0], ["Si", "2b", 0, 0.5, 0.1037], ["F", "2b", 0, 0.5, 0.418], ["F", "4c", 0.2738, 0, 0.4747], ["F", "4d", 0, 0.3182, 0.0902]], "relaxed_in": "r²SCAN", "starting_structure": "a calculated one from the Alexandria database"}, "ground_state": {"method": "r²SCAN", "program": "dft", "energy_above_hull_meV_per_atom": 51, "magnetic_order": "none"}, "notes_on_the_results": {"notes": ["Without the coupling, neither edge is a threefold level that lies clear of the other bands, so no split-off energy is given.", "Spins at the valence edge: the band's two branches lie within 1 meV of each other. Near Γ they have no splitting that is linear in k, or one with a coefficient under 0.05 eV Å.", "Spins at the conduction edge: the band's two branches lie within 1 meV of each other. Near Γ they have no splitting that is linear in k, or one with a coefficient under 0.05 eV Å. The fit gives about 0.013, which is too small to be resolved here."]}, "run_times": {"this_property": ["r²SCAN+SOC single point with band energies (7 atoms, 72 k-points, with a search for the band edges over many further k-points): 25 s on 16 vCPUs (Intel Xeon)."]}}